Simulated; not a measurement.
{"formula": "Mg6Ga5Bi", "space_group": "Cmmm", "property": "electric field gradients and quadrupole couplings", "method": {"name": "r²SCAN", "program": "dft", "known_error": "In our tests on 74 crystals, 83 quadrupole couplings of various elements lay typically 10% from the measured ones, and within 25% four times in five, though small ones can be far off."}, "notes": ["The gradients are for atoms at rest. Vzz is the tensor's principal value of largest size. A coupling is the size of eQVzz/h, for the isotope's tabulated quadrupole moment Q (Stone, IAEA, INDC(NDS)-0833, 2021, and for Bi arXiv:2503.19488). A site's number counts its element's sites in the structure's order. The gradients are calculated with harder PAW data than usual, which can change the gradients at elements other than Bi by about a tenth.", "Spin–orbit coupling is left out, which can move the gradients at and beside Bi. In our tests it moved some heavy elements' by next to nothing, and Bi's in Bi₂Se₃ by over half."], "caution": "Some of these results are doubtful; see the notes after them.", "values": {"sites": {"Mg1": {"Vzz_1e21_V_per_m2": 0.32, "asymmetry": 0.46, "isotope": "25Mg", "quadrupole_coupling_size_MHz": 1.53, "highest_NQR_line_MHz": 0.443}, "Mg2": {"Vzz_1e21_V_per_m2": 0.32, "asymmetry": 0.49, "isotope": "25Mg", "quadrupole_coupling_size_MHz": 1.52, "highest_NQR_line_MHz": 0.437}, "Ga1": {"Vzz_1e21_V_per_m2": -4.76, "asymmetry": 0.3, "isotope": "69Ga", "quadrupole_coupling_size_MHz": 19.7, "highest_NQR_line_MHz": 10.0}, "Ga2": {"Vzz_1e21_V_per_m2": -3.87, "asymmetry": 0.01, "isotope": "69Ga", "quadrupole_coupling_size_MHz": 16.0, "highest_NQR_line_MHz": 8.0}, "Ga3": {"Vzz_1e21_V_per_m2": -2.91, "asymmetry": 0.95, "isotope": "69Ga", "quadrupole_coupling_size_MHz": 12.1, "highest_NQR_line_MHz": 6.87}, "Bi": {"Vzz_1e21_V_per_m2": -22.1, "asymmetry": 0.69, "Vzz_axis": "along c", "isotope": "209Bi", "quadrupole_coupling_size_MHz": 225, "highest_NQR_line_MHz": 36.1}}}, "structure": {"cell": {"a": 4.38, "b": 13.267, "c": 8.23}, "sites": [["Mg", "4k", 0, 0, 0.2303], ["Mg", "8n", 0, 0.3303, 0.2337], ["Ga", "2b", 0.5, 0, 0], ["Ga", "4i", 0, 0.1651, 0], ["Ga", "4j", 0, 0.1838, 0.5], ["Bi", "2c", 0.5, 0, 0.5]], "relaxed_in": "r²SCAN", "starting_structure": "a calculated one from the Alexandria database"}, "ground_state": {"method": "r²SCAN", "program": "dft", "energy_above_hull_meV_per_atom": 102, "magnetic_order": "none"}, "notes_on_the_results": {"notes": ["At Bi, a coarser mesh of k-points changes the gradient by 10%.", "By Löwdin's projections, Bi's p orbital along the axis of Vzz holds 1.49 electrons, and the two across it 1.22 each on average. These counts move charge from anions to cations, so they compare only between sites with like neighbours, and to about 0.03 electron. In our tests such counts followed large changes of a gradient, but not always those of about 10%.", "At Mg1, Mg2, Ga1, Ga2 and Ga3, a coarser mesh of k-points may change the gradient by up to a quarter, or by 0.04 × 10²¹ V/m² where it is small.", "Where the asymmetry is near 1, Vzz's sign and axis say little."]}, "run_times": {"this_property": ["r²SCAN single point with electric field gradients, 2 runs (12 atoms, 800 eV cutoff): 29 s (400 k-points) and 40 s (750 k-points) on 16 vCPUs (AMD EPYC).", "r²SCAN single point (12 atoms, 400 k-points): 11 s on 16 vCPUs (AMD EPYC).", "Together these used 21 vCPU-minutes."]}}